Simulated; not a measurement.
{"property": "local vibrational modes of a defect", "host": "bulk hexagonal BN", "formula": "BN", "defect": "C on a site of B paired with Si on a site of B", "symbol": "C_B–Si_B", "charge": "+1", "space_group_of_the_host": "P6_3/mmc", "series": ["Local modes of C on a site of B paired with another defect, in bulk hexagonal BN", "Local modes of C_B–Si_B in bulk hexagonal BN, by charge", "Local modes of C_B–Si_B(+1) across hosts"], "method": "Every value is calculated by DFT, and not measured, in the plane-wave PAW program VASP 6.6.1, and is in the meta-GGA r²SCAN unless it's under another method's name. The cell has 96 sites, on the measured lattice (Wyckoff, Crystal Structures, volume 1, 1963), with one mean-value k-point, a cutoff of 500 eV and the PAW files B_GW, C_GW_new, N_GW_new and Si. Its charge has a uniform background, and its forces no correction for that. Each run began with a rough one in PBEsol, from neutral atoms, whose mismatch in charge can set off a BRMIX warning there. The form and spin that it starts from were the lowest at this charge in HSE06, in a search of many sites, shapes and spins in our DFT code, on an earlier build, in which this charge is stable for some Fermi levels. That leaves out states whose carrier spreads into the host's bands. Such a search misses a lower form in about 4% of cases. r²SCAN relaxed that start, and moved the light atom (C#1) by ±0.02 Å along three axes. The other force constants began as the perfect supercell's in r²SCAN, with guessed springs for new bonds. Those that a local mode needs were then calculated, by further moves along it, until at least 95% of it lay along calculated moves. That analysis is by our own code. To compare methods, the screened hybrid HSE06 and the GGAs PBEsol and RPBE were each set to relax the defect in that cell, and to move one light atom there along its stiffest axis. All keep that one lattice. Each method's own would change its values. There is no dispersion term, spin–orbit coupling, temperature or zero-point expansion of the lattice.", "lab_check": "For modes of heavier atoms, r²SCAN passed a check against 45 measured lines in semiconductors, with none in an oxide. It found no mode for one. Its harmonic values of the rest were 2.0% off on average and 9% at worst, and its changes between defects in one host were 8% off, with the right sign in 269 of the 270 that were over 3%. HSE06 was about 2% off, and PBEsol and RPBE 3 to 4% too low. Over both H and heavier atoms, 45 isotope shifts were 4.6% off. Most of the measured lines were read in abstracts, reviews and tables, and no mode in a gap of the host's bands was among them.", "known_error": "In 95 defects in oxides, nitrides and other crystals with wide gaps, a cell of about twice this size changed local modes by 0.5% on average and 2.6% at most, but for one that relaxed otherwise. A 2×2×2 k-mesh changed those of about 120 defects by 0.2% on average and 3% at most. Harder PAW files at 950 eV changed 115 defects' modes by 0.5% on average and 7% at most. Moving every atom changed three defects' by at most 0.2%. A mode near a band's edge can count as local in one cell and not in another, and one can be missed if it's weakly localised, above all in a gap, or if it lies mostly on a displaced neighbour. Under 1,000 cm⁻¹ HSE06's values, which come from its forces, are now and then rough. ", "definitions": "A local mode here lies outside the perfect crystal's phonon bands (over 1% above their top, or in a gap and 2.5% clear of them), and has at least 30% of its kinetic energy on the light atoms and their neighbours. The defect's other atoms may have modes of their own, which are given apart, and only where they were calculated and lie over 2% above the bands. The point group is that of the atoms within about 3 Å of the defect, to 0.05 Å. Modes that it makes degenerate are given as one, at their mean, since the cell's shape and its k-points can split them, and can lower the point group too. Wavenumbers are harmonic unless they're called anharmonic, and are for each element's commonest isotope. Whether a mode shows in infrared absorption or Raman scattering isn't calculated. A light atom's force constants and own wavenumbers are with every other atom held, along its three principal axes, and aren't lines of a spectrum. Its quartiles are those of the wavenumbers among which its kinetic energy along that axis is shared once all atoms move. Inside the host's bands these are rough, since they rest mostly on the perfect crystal's force constants, and are no sharp lines. A small v is a vacancy.", "structure_in_r²SCAN": {"shape": "One Si lies 0.61 Å from a 3-fold site of B, with 3 N at 1.68 to 1.73 Å. One C lies on a 3-fold site of B, with 3 N at 1.35 to 1.39 Å. Those two atoms are 2.66 Å apart.", "point_group": "C1", "atoms_Å": {"C#1": "0.000 0.000 0.000", "N#2": "-1.139 -0.716 -0.006", "N#3": "1.181 -0.674 0.007", "N#4": "-0.044 1.384 -0.038", "Si#5": "-2.578 -0.006 -0.653"}, "largest_force_left_eV/Å": 0.007}, "electrons_in_r²SCAN": {"net_spin_μB": 1, "moments_in_the_atoms'_spheres_μB": {"Si#5": 0.28}, "least_gap_within_one_spin_at_the_k_point_eV": 1.96, "energies_of_other_net_spins_above_it_unrelaxed_eV": {"3 μB": 3.78}}, "top_of_the_host's_phonon_bands_in_r²SCAN": "1541 cm⁻¹, from the force constants of a perfect cell of 168 sites. Those lack the long-range field of the longest longitudinal optical waves, which may lie higher, or in a gap. Without that field a gap among the optical bands can also close, and a mode in it then isn't listed.", "local_modes": "In r²SCAN none was found about C#1, whose motion is shared among the host's own modes, or only weakly localised.", "light_atoms_in_r²SCAN": [{"atom": "C#1", "neighbours_Å": {"N#2": 1.345, "N#3": 1.36, "N#4": 1.385}, "principal_axes": [{"axis": "-0.98 -0.18 -0.03", "force_constant_eV/Å²": 69.1, "own_wavenumber_cm⁻¹": 1251, "quartiles_cm⁻¹": [750, 1380, 1540]}, {"axis": "0.17 -0.98 0.03", "force_constant_eV/Å²": 61.9, "own_wavenumber_cm⁻¹": 1185, "quartiles_cm⁻¹": [700, 1310, 1410]}, {"axis": "-0.04 0.02 1.00", "force_constant_eV/Å²": 19.7, "own_wavenumber_cm⁻¹": 669, "quartiles_cm⁻¹": [650, 730, 790]}]}], "own_wavenumber_of_C#1_along_its_stiffest_axis": {"by_method_cm⁻¹": {"r²SCAN": 1251, "HSE06": 1269, "PBEsol": 1247, "RPBE": 1242}, "methods'_range_as_%_of_their_mean": 2.2}, "bonds_by_method_Å": {"mean from C#1 to N#2, N#3 and N#4": {"r²SCAN": 1.363, "HSE06": 1.36, "PBEsol": 1.364, "RPBE": 1.366}}, "host_crystal": {"primitive_cell_Å": ["2.5040 0.0000 0.0000", "-1.2520 2.1685 0.0000", "0.0000 0.0000 6.6610"], "supercell_matrices": {"96 sites": [[3, 0, 1], [-3, 0, 1], [-2, -4, -1]]}}, "run_times": ["r²SCAN relaxation, force constants and local modes, in VASP, in the small cell (96 atoms): 3,160 s on 16 vCPUs (AMD EPYC).", "HSE06 relaxation and displacements, in VASP, in the small cell (96 atoms): 1,163 s on 32 vCPUs (AMD EPYC).", "PBEsol relaxation and displacements, in VASP, in the small cell (96 atoms): 388 s on 16 vCPUs (Intel Xeon).", "RPBE relaxation and displacements, in VASP, in the small cell (96 atoms): 587 s on 16 vCPUs (AMD EPYC).", "r²SCAN single point at another spin, in VASP, in the small cell (96 atoms): 135 s on 16 vCPUs (AMD EPYC)."]}